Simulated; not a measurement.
{"formula": "TlNdTe2", "space_group": "R-3m", "property": "surface energy and band edges", "of": {"face": "(1 0 -1 10)", "termination": "Te, with TlNd at 0.85 Å beneath it as cut"}, "method": {"name": "r²SCAN+rVV10 on a slab, with HSE06 for the band edges that are marked so", "program": "our DFT code", "known_error": "In our tests on ten faces, ionisation energies were on average 0.4 eV off in HSE06 and 0.8 in r²SCAN, and up to 1.1 and 1.7 too low (MgO), and seven faces' affinities 0.3 and 0.4 eV off on average, and up to 0.9 and 1.2; the surface energy is untested."}, "notes": ["The cut breaks 11.5 Tl–Te (3.44 Å) and 2.9 Nd–Te (3.18 Å) bonds per nm², for the two new faces together.", "The band edges leave out the 4f levels of Nd, which may really lie in the gap and set the ionisation energy or the affinity.", "The slab is bare and stoichiometric. A learned potential (PET-OMat) chose its cut and starting positions, from which r²SCAN+rVV10 relaxed it, with its middle held. A reconstruction may have been missed.", "The remaining notes are on the crystal's structure and ground state.", "Nd is calculated as trivalent, with its 4f electrons held in the core, so their moment and levels are left out. Its PAW file is pslibrary's, regenerated with an added f projector that was set by agreement with VASP.", "Without spin–orbit coupling, a narrow gap in r²SCAN+rVV10 of a compound of Sb, Te, Hg or Tl can be too wide as well as too narrow.", "With spin–orbit coupling a gap in r²SCAN+rVV10 is usually too narrow, so it needn't be nearer the real one than the gap without.", "The ground state's values with spin–orbit coupling are our DFT code's without it, plus the changes that VASP finds in r²SCAN, since our DFT code can't add it with our PAW files that hold 4f electrons in the core."], "caution": "The crystal's structure or ground state is in some doubt; see the notes after the results.", "values": {"surface_energy_J_per_m2": 0.44, "ionisation_energy_eV": 4.27, "electron_affinity_eV": 3.57, "ionisation_energy_hse06_eV": 4.31, "electron_affinity_hse06_eV": 3.38, "gap_at_face_eV": 0.71, "tensile_surface_stress_averaged_over_directions_N_per_m": 0.2, "outer_atoms_move_out_from_slab_middle_A": {"Te": -0.05}}, "structure": {"cell": {"a": 4.529, "c": 24.226}, "sites": [["Tl", "3a", 0, 0, 0], ["Nd", "3b", 0, 0, 0.5], ["Te", "6c", 0, 0, 0.2412]], "relaxed_in": "r²SCAN+rVV10", "starting_structure": "a calculated one from the Materials Project", "slab": {"atoms": 40, "thickness_A": 20.6, "surface_cell": {"a": 4.53, "b": 15.37, "gamma": 90.0}}}, "ground_state": {"method": "r²SCAN+rVV10", "program": "our DFT code", "energy_above_hull_meV_per_atom": 0, "magnetic_order_without_4f_moments": "none"}, "notes_on_the_results": {"notes": ["The values leave out spin–orbit coupling, which takes the crystal's gap from 0.71 to 0.60 eV, and can move both band edges.", "The remaining notes are on the crystal's structure and ground state.", "The ground state's band edges weren't searched for again with spin–orbit coupling, so its gap with that may be too wide."]}, "run_times": {"this_property": ["The learned potential PET-OMat, first guess at the structure, which DFT may not use (4 atoms): 9 s on 4 vCPUs (AMD EPYC).", "The learned potential PET-OMat, screening and relaxations of candidate slabs, 3 runs (at most 128 atoms): from 23 s (1 face) to 2.4 min (13 faces) on 16 vCPUs (AMD EPYC), summing to 3.4 min.", "Our DFT code, r²SCAN+rVV10 relaxation in a fixed cell, 6 runs (cell with vacuum): from 12 s (16 atoms, 15 k-points, 5 steps) to 43 s (40 atoms, 10 k-points, 4 steps) on 16 vCPUs (AMD EPYC), summing to 2.7 min.", "Our DFT code, r²SCAN+rVV10 single point, 7 runs (cell with vacuum): from 12 s (16 atoms, 28 k-points) to 36 s (40 atoms, 14 k-points) on 16 vCPUs (AMD EPYC), summing to 2.5 min.", "Our DFT code, r²SCAN+rVV10 single point, 5 runs: from 14 s (4 atoms, 231 k-points) to 31 s (20 atoms, 8 k-points, cell with vacuum) on 4 vCPUs (AMD EPYC), summing to 1.8 min.", "Our DFT code, r²SCAN+rVV10 single point with band energies, 3 runs (cell with vacuum): from 35 s (24 atoms, 28 k-points, bands at 22 k-points) to 60 s (40 atoms, 14 k-points, bands at 18 k-points) on 16 vCPUs (AMD EPYC), summing to 2.4 min.", "Our DFT code, r²SCAN+rVV10 single point with band energies, 2 runs (4 atoms, bands at 1 k-point): 8 s (108 k-points) and 10 s (196 k-points) on 4 vCPUs (AMD EPYC).", "Our DFT code, HSE06 single point with band energies (4 atoms, 108 k-points, bands at 1 k-point): 30 s on 16 vCPUs (AMD EPYC).", "Our DFT code, HSE06 single point, 3 runs (cell with vacuum): from 9.1 min (16 atoms, 12 k-points) to 3.2 h (28 atoms, 8 k-points) on 16 vCPUs (AMD EPYC), summing to 3.7 h.", "Together these used 62 vCPU-hours.", "These runs were for 3 cuts of its faces together."]}}